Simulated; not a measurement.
{"formula": "YOF", "space_group": "P4/nmm", "property": "relaxed structure and formation energy", "method": {"name": "r²SCAN", "program": "dft", "known_error": "On oxides and halides in our tests, it missed measured formation enthalpies by 0.07 eV per atom and volumes by 1% on average. Its competing phases and elements may have used one too. Put on one zero, their energies agreed within 0.13 meV per atom in nine of ten, but about one magnetic run in fifty ended in another state."}, "notes": ["The hull is built from a list of measured and predicted phases of these elements, in the same method. Most of those were relaxed by a learned potential and then loosely by DFT, which in a few left the potential's cell as it was.", "In our tests the cohesive energies of 22 transition metals missed by 0.4 eV per atom on average, and a compound carries its elements' errors in proportion.", "A crystal with this formula and space group has been made, but this one began from another, predicted structure, and needn't have the same arrangement of atoms.", "The gap in r²SCAN is typically 20 to 30% too narrow, by our tests."], "caution": "Some of these results are doubtful; see the notes after them.", "structure": {"origin_choice": 2, "cell": {"a": 3.866, "c": 5.495}, "sites": [["Y", "2c", 0.25, 0.25, 0.1971], ["O", "2a", 0.75, 0.25, 0], ["F", "2c", 0.25, 0.25, 0.5988]], "relaxed_in": "r²SCAN", "before_relaxation": {"source": "a guess, made by putting other elements into a known structure and scaling its cell", "space_group": "P4/nmm", "origin_choice": 2, "cell": {"a": 3.759, "c": 6.354}, "sites": [["Y", "2c", 0.25, 0.25, 0.18], ["O", "2a", 0.75, 0.25, 0], ["F", "2c", 0.25, 0.25, 0.64]]}}, "values": {"formation_energy_eV_per_atom": -4.096, "energy_above_hull_meV_per_atom": 114, "cohesive_energy_eV_per_atom": 6.71, "band_gap_eV": 5.46, "gap_is_direct": false, "least_direct_gap_eV": 5.71, "density_g_per_cm3": 5.01, "volume_Å3_per_atom": 13.69, "magnetic_order": "none", "dimensions_of_bonding": 3, "is_polar": false, "nearest_neighbours_Å": {"Y–F": 2.21, "Y–O": 2.22}, "neighbours": {"Y": "5 F (1 at 2.21 and 4 at 2.95 Å) and 4 O at 2.22 Å [1 more F at 3.29 Å]", "O": "4 Y at 2.22 Å", "F": "5 Y (1 at 2.21 and 4 at 2.95 Å)"}, "shortest_distances_of_other_pairs_Å": {"Y–Y": 3.49}, "lowest_mixture_of_other_formulas": [{"formula": "Y7O6F9", "space_group": "C2", "share_of_atoms": 0.815, "formation_energy_eV_per_atom": -4.252, "structure_is_from": "the Materials Project"}, {"formula": "Y2O3", "space_group": "Ia-3", "share_of_atoms": 0.185, "formation_energy_eV_per_atom": -3.871, "structure_is_from": "the Materials Project"}], "energy_above_that_mixture_meV_per_atom": 86}, "measured": ["Measured on YOF (R-3m): band gap 7.2 eV (powder).", "Measured on YOF (phase not stated): density 5.18 g/cm³.", "Measured on YOF (rhombohedral, R-3m): density 5.23 g/cm³ (powder, X-ray density, X-ray diffraction).", "Measured on YOF (R-3m): formation enthalpy -1235 kJ/mol, or -4.266 eV/atom (powder, 298 K, oxide melt drop solution calorimetry).", "Measured on YOF (R-3m): formation enthalpy -1235 kJ/mol (powder, 298 K, oxide melt drop solution calorimetry).", "Measured on YOF (R-3m): volume 13.10 Å³/atom (diffraction)."], "notes_on_the_results": {"notes": ["DFT reaches this structure both by itself and after a learned potential has taken the relaxation's first steps. No distortion of lower symmetry was looked for, except any that an order of spins or orbitals brings, so the crystal may be unstable against one.", "In a separate calculation of its elastic constants at 0 K, a strain lowered the structure's energy, so it came out mechanically unstable. These values are for it undistorted.", "The strongest bonds, judged by their lengths, form a three-dimensional network, which would be layers without the Y–F bonds of 2.95 Å or more.", "The formation energy is relative to hcp Y (ferromagnetic in r²SCAN, unlike the real metal; the moments lower it by about 40 meV per atom), O₂ molecules and F₂ molecules.", "The crystal lies 114 meV per atom above another structure of this formula, a measured one (COD 2106385) in space group R-3m. That structure has a formation energy of −4.209 eV per atom and 13.1 Å³ per atom, and is listed with 6 atoms in its primitive cell. On its own mesh of k-points, that structure's gap is 5.6 eV in r²SCAN.", "No moments survive from a start with parallel spins.", "The band gap is indirect, from a point near k = (0.25, 0.25, 0.47) to Γ. The least direct gap lies at Γ. Here k is in the reciprocal axes of the conventional cell."]}, "run_times": {"relaxation_and_ground_state": ["The learned potential PET-MAD, first guess at the structure, which DFT may not use (6 atoms): 11 s on 4 vCPUs (AMD EPYC).", "r²SCAN single point, 2 runs (6 atoms, spin-polarised): 5 s (100 k-points) and 6 s (108 k-points) on 4 vCPUs (AMD EPYC).", "r²SCAN relaxation, 4 runs (6 atoms): from 5 s (64 k-points, 6 steps) to 6 s (490 k-points, 2 steps) on 4 vCPUs, summing to 23 s.", "r²SCAN single point with band energies, 2 runs (6 atoms, 108 k-points): 4 s (bands at 14 k-points) and 5 s (bands at 89 k-points) on 4 vCPUs (Intel Xeon).", "Together these used 3.6 vCPU-minutes."]}}